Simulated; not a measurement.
{"property": "core-level binding energies and their shifts (XPS)", "surface": "α-cristobalite SiO₂(101) with 4.9 single silanols per nm²", "species": "SiH2 (silylene), adsorbed whole. Its Si is bonded to 1 O of the surface.", "structure_from": "r²SCAN+rVV10 in our DFT code relaxed it, after a search with a learned potential. It's the lowest structure found in which the adsorbate stays whole, but the search also met a lower product of a reaction. In that functional it lies at -1.26 eV from the clean slab and the free adsorbate.", "series": ["Core levels after adsorption of SiHx on α-cristobalite SiO₂(101) with 4.9 single silanols per nm², changing the number of H", "Core levels after adsorption of SiH2 on hydroxylated crystalline oxides, changing the oxide", "Core levels after adsorption of SiH2 on hydroxylated SiO₂, changing its form and face", "Core levels after adsorption of SiH2 on the metals, nitrides and oxides that meet in selective deposition, changing the surface"], "slab": "The slab was cut from the bulk crystal, with two sheets of tetrahedra. Its lowest layers are held at the bulk's places, and their cut bonds are capped with H. Its top was annealed with the learned potential PET-MAD-S 1.6, and r²SCAN+rVV10 then chose among several forms. Here its cell has 64 O, 33 Si and 18 H in all, on 1.63 nm², which makes 0.61 of the added species per nm².", "definition": "A binding energy is the energy that takes one electron out of that atom's core shell, with the other electrons relaxed and the nuclei held, as in the main line of an X-ray photoelectron spectrum (XPS). It counts from the clean face's vacuum level, with the substrate's own lines held where they are on the clean face, as spectra are aligned in practice. A measured spectrum counts from the sample's Fermi level, and so lies several eV lower, so it's the distances between the lines here, the substrate's included, that compare with one. A shift is this line less the other, so that a positive one is a higher binding energy. Its initial-state part is the change in the depth of the shell's Kohn–Sham level without a hole, and its final-state part is the rest, which is negative where the hole is better screened. Satellites, multiplets and vibrations are left out.", "method": "Plane-wave PAW DFT in VASP 6.6.1, in r²SCAN, HSE06 and PBEsol, all on that one structure, with a cutoff of 450 eV, real-space projectors, Gaussian smearing of 0.05 eV, the Γ point, and the Coulomb kernel cut off across the vacuum. The PAW files are O, Si_GW and H. Each energy is the difference of two self-consistent total energies, with and without the hole (ΔSCF). The hole is spherical and has no spin, and the rest of the core is frozen. The runs have no spin. The electron leaves the slab. Our own classical correction turns the thin slab, with a hole in every cell, into a thick solid with one hole. It treats the hole as a charge in a layered dielectric (after Komsa and Pasquarello, Phys. Rev. Lett. 110, 095505, 2013), whose permittivity is the slab's own answer to a field in r²SCAN. With a hole the bands' fillings are held, with few or no empty bands, so VASP's warnings of too few bands and of their order are expected. The energy is minimised until a step gains under 3 meV, or for at most 16 steps (twice, if those still gain over 30), in PBEsol from the ground state's orbitals, and then in each other functional from the last one's. That aims at the state which grows out of the ground state, though where the hole pulls an empty level down, electrons can drift into it. Charges are Bader's, from critic2, and count the hole's own. They're only a rough guide to a shift, since a hole makes its atom's basin swell, and the border between two atoms of one element moves easily. So a species' gain of Bader electrons overstates what the hole draws from the slab, most of all where its atom is bonded to the surface. A bond here is a distance within about 0.4 Å of the sum of two covalent radii.", "scale": "The calculation gives only differences, so each functional is made to match one measured line of each element, which no shift depends on: Si 2p3/2 at 107.1 eV in SiH4 gas (our estimate from the 107.3 eV that Ozaki et al., 2016 give for Si 2p, which we take for the doublet's centre); O 1s at 539.9 eV in H2O gas (as given by Ozaki et al., 2016).", "known_errors": "Our lab check was on OH, water and small molecules on oxides, half of them on TiO₂. r²SCAN missed 14 measured shifts between two lines of one element in one sample by 0.30 eV on average, or 11% of their mean size (HSE06 by 0.31 eV and PBEsol by 0.29 eV), and by 1.1 at most, and had the right sign in 14 of the 14 of 0.2 eV or more. It missed 4 distances between lines of unlike elements by 0.34 eV on average, or 0.16% (HSE06 by 0.26 eV and PBEsol by 0.53 eV), and by 0.5 at most. That met our own marks. It had no case like this one, with such a species on this sort of substrate, so these values' errors may be larger. On the molecules by which we chose the PAW files, r²SCAN's shifts differed on average from those of all-electron PySCF, whose whole core relaxes, by 0.18 eV for Si (7%; 6 molecules; 0.11 eV in the final-state part alone) and 0.03 eV for O (2%; 8 molecules; 0.05 eV in the final-state part alone). In tests on a few insulators and semiconductors, a line moved by 0.03 eV on average and 0.16 at most with the holes twice as far apart, at the same coverage (21 holes, in PBEsol); by 0.03 eV on average and 0.10 at most with a thicker slab (9 holes, in PBEsol); by 0.01 eV on average and 0.08 at most with a finer k-mesh (15 holes, in PBEsol); by 0.03 eV on average and 0.13 at most with a cutoff of 600 eV and exact projectors (9 holes, in r²SCAN). Between our thin slabs of one compound, the distance of the substrate's own lines from each other varies by up to about 0.4 eV (0.7 in SrTiO₃). No shift of a surface species from a free molecule was checked against measurements, and such a one also has the error of the face's vacuum level. The lines are for this coverage, and include the field of the species in the other cells. In three PBEsol tests outside metals, a quarter of the coverage moved a line by 0.14 to 0.37 eV, or 14 to 27% of the species' change to the vacuum level. A line also depends on its structure: bonds 0.02 Å shorter moved one molecule's Hf 4f by 0.22 eV.", "substrate": {"about": "Its own lines are of a hole on one atom near the clean slab's middle, which is only 4 Å under its outermost atoms, moved by their initial-state shifts to the mean of that element's atoms there.", "binding_energy_eV": {"Si 2p3/2": {"r²SCAN": 108.64, "HSE06": 108.69, "PBEsol": 108.4}, "O 1s": {"r²SCAN": 537.97, "HSE06": 537.95, "PBEsol": 537.94}}, "electronic_permittivity_in_the_slab's_middle_in_r²SCAN": 2.2, "change_of_the_vacuum_level_from_the_clean_face's_in_r²SCAN_eV": 0.19}, "lines": [{"line": "Si 2p3/2", "atom": "Si1", "which_is": "Si in SiH2, bonded to 2 H, and to O of the surface", "atoms_like_it_with_itself": 1, "bond_lengths_ang": {"H": [1.51, 1.51], "surface O": [1.97]}, "height_over_the_clean_face's_outermost_heavy_atom_ang": 1.0, "binding_energy_eV": {"r²SCAN": 106.05, "HSE06": 106.11, "PBEsol": 106.12}, "shifts": [{"from": "the substrate's own line", "eV": {"r²SCAN": -2.59, "HSE06": -2.58, "PBEsol": -2.28}, "initial-state_part_in_r²SCAN_eV": -2.19, "final-state_part_in_r²SCAN_eV": -0.4}, {"from": "free SiH2's Si bonded to 2 H", "eV": {"r²SCAN": -2.24, "HSE06": -2.2, "PBEsol": -2.3}, "initial-state_part_in_r²SCAN_eV": -0.64, "final-state_part_in_r²SCAN_eV": -1.6}], "in_r²SCAN": {"bader_charge_without_and_with_the_hole_e": [1.44, 1.22], "species'_gain_of_bader_electrons_with_the_hole": 0.34, "correction_for_the_hole's_images_already_included_eV": 2.14}}, {"line": "O 1s", "atom": "O2", "which_is": "surface O bonded to H and Si, and to Si of the species", "atoms_like_it_with_itself": 1, "bond_lengths_ang": {"H": [0.98], "Si": [1.69], "species Si": [1.97]}, "hydrogen_bonds": ["donated to O, 2.16 Å from the H"], "height_over_the_clean_face's_outermost_heavy_atom_ang": -0.3, "binding_energy_eV": {"r²SCAN": 539.81, "HSE06": 539.77, "PBEsol": 539.74}, "shifts": [{"from": "the substrate's own line", "eV": {"r²SCAN": 1.84, "HSE06": 1.82, "PBEsol": 1.79}, "initial-state_part_in_r²SCAN_eV": 1.76, "final-state_part_in_r²SCAN_eV": 0.08}], "in_r²SCAN": {"bader_charge_without_and_with_the_hole_e": [-1.55, -0.94], "correction_for_the_hole's_images_already_included_eV": 2.03}}], "agreement_of_the_functionals": {"shifts_whose_sign_they_agree_on": 3, "shifts_whose_sign_they_disagree_on": 0, "their_mean_span": "0.15 eV, or 7% of the shifts' mean size"}, "clean_face's_top_atoms'_binding_energies_in_r²SCAN_eV": ["O bonded to H and Si, 0.3 Å deep: 538.52", "Si bonded to 4 O, 1.4 Å deep: 108.74", "O bonded to 2 Si, 1.3 Å deep: 538.13", "Si bonded to 4 O, 1.8 Å deep: 108.64", "O bonded to 2 Si, 1.9 Å deep: 538.04", "Si bonded to 4 O, 2.3 Å deep: 108.73", "O bonded to 2 Si, 2.9 Å deep: 537.98", "Si bonded to 4 O, 2.9 Å deep: 108.63"], "structure": {"about": "In Å, with z along the outward normal. The atoms with lines are numbered, and the rest of the species and the slab's nearest atoms follow.", "cell_ang": [[12.857, 0.0, 0.0], [-2.052, 12.692, 0.0], [0.0, 0.0, 21.0]], "atoms": ["Si1 0.00 0.00 0.00", "O2 1.30 -0.78 -1.25", "H -0.87 -1.23 -0.07", "H 0.85 -0.41 1.17", "H 2.24 -0.65 -0.99", "Si 1.05 -1.35 -2.81", "H 0.54 2.17 -0.62", "O 1.92 -2.69 -2.95", "O 1.56 -0.21 -3.81", "O -0.49 -1.73 -2.99", "H -1.76 1.88 -0.73", "O 4.39 -0.45 -1.03", "O -3.02 -1.89 -2.32", "O 1.11 2.95 -0.84", "O 3.55 1.21 -2.77", "Si -1.97 -1.12 -3.27", "Si 2.36 1.21 -3.85", "O -1.83 0.45 -2.96", "H 4.81 -1.29 -0.82"]}, "run_times": ["the ground state of a slab in VASP, in PBEsol and then r²SCAN and then HSE06, with its answer to a field (115 atoms): 1,260 s on 16 vCPUs (AMD EPYC).", "a core hole of a slab in VASP, in PBEsol and then r²SCAN and then HSE06, 2 runs (115 atoms): 417 to 628 s each on 16 vCPUs (Intel Xeon)."]}